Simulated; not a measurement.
{"formula": "YMg5", "space_group": "P4/mmm", "property": "altermagnetism and spin splitting", "method": {"name": "r²SCAN", "program": "dft", "known_error": "Its classing of a given order agreed with a second analysis for all 137 antiferromagnets in our tests, so it is as sure as the calculated order and structure."}, "caution": "The crystal's structure or ground state is in some doubt; see the notes after the results.", "structure": {"cell": {"a": 3.528, "c": 11.647}, "sites": [["Y", "1a", 0, 0, 0], ["Mg", "1d", 0.5, 0.5, 0.5], ["Mg", "2g", 0, 0, 0.3417], ["Mg", "2h", 0.5, 0.5, 0.1887]], "relaxed_in": "r²SCAN", "starting_structure": "a calculated one from the Alexandria database"}, "values": {"is_altermagnet": false, "largest_spin_moment_within_a_sphere_μB": 0.26}, "ground_state": {"method": "r²SCAN", "program": "dft", "energy_above_hull_meV_per_atom": 25, "magnetic_order": "antiferromagnetic", "kind_of_order_is_decided_in_this_method": false}, "notes_on_the_results": {"notes": ["In the calculated order, spins are parallel out to 11.15 Å, and opposed in all of the Y–Y pairs at 11.65 Å and in all at 12.17 Å. The real crystal's pattern can be another.", "It isn't an altermagnet, since a translation takes one spin's atoms to the other's, which makes the two spins' bands the same at every k-point. None of the orders that were searched is one.", "The remaining notes are on the crystal's structure and ground state.", "The magnetic order is undecided, since the lowest states are too close to rank with confidence. DFT often gives a metal weak moments that the real one lacks, so this one's may not be real."]}}